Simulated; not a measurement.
{"formula": "TiPO4", "space_group": "Cmcm", "property": "lattice thermal conductivity", "of": {"temperature_K": 300}, "method": {"name": "the phonons' Boltzmann equation with three-phonon, four-phonon and isotope scattering but none by spins, and wave-like tunnelling between branches, on forces from r²SCAN+U", "program": "The DFT code, phono3py 4.13 and FourPhonon 1.3, with our own scripts for the force constants", "known_error": "In our test of r²SCAN near 300 K on 44 crystals that are bonded in three dimensions, it lay typically 13% above single crystals' measured values and 50% above polycrystals', and one in ten was off by a factor of 2. None of those was a metal or a magnet, or held hydrogen."}, "notes": ["The crystal is taken as perfectly ordered, and any mixing of its elements on one kind of site, as in a solid solution, would usually lower the conductivity, and greatly if their masses differ widely.", "The conductivity is a mean over directions, for the perfect lattice as it is at 0 K, whether or not that survives to this temperature.", "The force constants were fitted to the forces in 58 randomly displaced supercells, with Born charges found by perturbation theory with PBEsol+U, on the crystal as relaxed in that, with a U of 4 eV on Ti.", "The strongest bonds set the cubic forces' share, which says little of a loosely held atom.", "The carriers' medians are weighted by the heat that each mode carries, and that of the free path needn't be the product of the other two. These medians follow whichever modes still carry the heat, so more scattering can raise them.", "Branches are counted from the lowest at each wavevector.", "The phonons' mesh has 630 wavevectors, and a listed mode's share of the heat is that of all its equivalent wavevectors together. The modes nearest Γ also stand for the longer waves that the mesh misses, so their shares, and those of the lowest frequencies, depend on the mesh.", "Tunnelling between branches is in the conductivity, and is left out of the shares of the heat and of the medians.", "The grains' walls are taken to scatter every phonon. The values by axis within one grain have the bulk crystal's tunnelling.", "An element's sites are numbered in the order in which the structure lists them.", "The heat capacity and the diffusivity too are the vibrations' alone.", "Wavevectors q are in the reciprocal axes of the conventional cell.", "The remaining notes are on the crystal's structure and ground state.", "r²SCAN+U can choose the wrong magnetic order, or give one to a crystal that really has none.", "A U can give moments to a compound with one d electron that really has none, as it does the metal SrVO₃, and VO₂, whose ions really pair."], "structure": {"cell": {"a": 5.305, "b": 7.932, "c": 6.434}, "sites": [["Ti", "4a", 0, 0, 0], ["P", "4c", 0, 0.3496, 0.25], ["O", "8f", 0, 0.2423, 0.0541], ["O", "8g", 0.2411, 0.4617, 0.25]], "relaxed_in": "r²SCAN+U (U = 1.4 eV on Ti)", "starting_structure": "a measured one from the Crystallography Open Database"}, "values": {"conductivity_W_per_m_K": 18, "conductivity_by_axis_W_per_m_K": {"a": 22, "b": 16, "c": 16}, "isotopically_pure_conductivity_W_per_m_K": 18, "conductivity_in_100_nm_grains_W_per_m_K": 11, "conductivity_by_axis_within_one_100_nm_grain_W_per_m_K": {"a": 14, "b": 8.7, "c": 11}, "frequency_below_which_heat_is_carried_in_100_nm_grains_cm-1": {"50%": 130, "90%": 282}, "percent_of_heat_by_the_lowest_three_branches_in_100_nm_grains": 65, "lattice_thermal_diffusivity_mm2_per_s": 7.6, "isochoric_heat_capacity_MJ_per_m3_K": 2.36, "heat_carriers": {"median_free_path_nm": 42, "median_speed_km_per_s": 4.0, "median_lifetime_ps": 9.8, "percent_of_heat_capacity_that_carries_half_the_heat": 1.9}, "frequency_below_which_heat_is_carried_cm-1": {"50%": 104, "90%": 241}, "percent_of_heat_by_frequency_cm-1": {"0 to 50": 17, "50 to 100": 30, "100 to 150": 27, "150 to 200": 10, "200 to 250": 6, "250 to 300": 4, "300 to 350": 2, "over 350": 3}, "percent_of_heat_by_branch": {"1": 31, "2": 23, "3": 22, "4": 3, "5": 4, "6": 3, "7 to 36": 14}, "modes_that_carry_the_most_heat": [{"branch": 3, "at": "q = (0, 1/5, 0)", "equivalent_wavevectors": 2, "frequency_cm-1": 56, "speed_km_per_s": 6.6, "lifetime_ps": 51, "percent_of_heat": 2.6}, {"branch": 3, "at": "q = (1/9, 0, 0)", "equivalent_wavevectors": 2, "frequency_cm-1": 62, "speed_km_per_s": 8.7, "lifetime_ps": 31, "percent_of_heat": 2.1}, {"branch": 1, "at": "q = (1/9, 1/5, 0)", "equivalent_wavevectors": 4, "frequency_cm-1": 45, "speed_km_per_s": 4.0, "lifetime_ps": 70, "percent_of_heat": 2.0}, {"branch": 1, "at": "q = (1/9, 0, 1/7)", "equivalent_wavevectors": 4, "frequency_cm-1": 35, "speed_km_per_s": 3.6, "lifetime_ps": 93, "percent_of_heat": 2.0}, {"branch": 1, "at": "q = (1/9, 1/5, 1/7)", "equivalent_wavevectors": 8, "frequency_cm-1": 50, "speed_km_per_s": 4.3, "lifetime_ps": 34, "percent_of_heat": 2.0}, {"branch": 3, "at": "q = (1/9, 1/5, 0)", "equivalent_wavevectors": 4, "frequency_cm-1": 82, "speed_km_per_s": 7.7, "lifetime_ps": 19, "percent_of_heat": 2.0}, {"branch": 1, "at": "q = (1/9, 0, 0)", "equivalent_wavevectors": 2, "frequency_cm-1": 29, "speed_km_per_s": 4.1, "lifetime_ps": 130, "percent_of_heat": 1.9}, {"branch": 2, "at": "q = (1/9, 1/5, 1/7)", "equivalent_wavevectors": 8, "frequency_cm-1": 59, "speed_km_per_s": 4.4, "lifetime_ps": 29, "percent_of_heat": 1.7}], "heat_capacity_weighted_anharmonic_linewidth_percent_of_frequency": 1.0, "cubic_forces_at_classical_thermal_displacements_percent_of_harmonic": 13, "four_phonon_percent_of_heat_carrying_phonons_scattering": 4, "tunnelling_percent_of_conductivity": 2}, "ground_state": {"method": "r²SCAN+U", "program": "dft", "energy_above_hull_meV_per_atom": 0, "magnetic_order": "antiferromagnetic"}, "notes_on_the_results": {"notes": ["The forces are those of the antiferromagnetic state that was calculated, at 0 K. Its spins or orbitals then have less symmetry than the crystal, so the fit averages the force constants over their domains, and misses the harmonic forces by 0.3%. Heat that the spins carry is left out, and so is their scattering of phonons. That scattering would lower the lattice's part, above all where the spins are disordered. In our test at 300 K, MnF₂, MnO and MnTe, and NiO and Fe₂O₃ with a U, came out at 0.7 to 1.4 times their measured conductivities, but Cr₂O₃ at 3.4 times.", "The conductivity would be 4% higher without four-phonon scattering, and 1% higher in the relaxation-time approximation.", "Our own correction for the longest sound waves, which phono3py's mesh samples poorly, gives 12% of the conductivity.", "By the fitted force constants, the lowest optical mode at Γ is 170 cm⁻¹, moving the atoms mostly along c, with 69% of its kinetic energy on O (65% on O1) and 31% on P; and the lowest mode of the waves that double the cell, at q = (1/2, 1/2, 0), is 104 cm⁻¹, moving the atoms mostly along b, with 44% of its kinetic energy on O (26% on O1 and 19% on O2), 35% on Ti and 21% on P.", "A separate calculation of its harmonic spectrum, by frozen waves, found no imaginary mode at its own wavevectors."]}, "run_times": {"this_property": ["Drawing of randomly displaced supercells: 3 s on 4 vCPUs (AMD EPYC).", "r²SCAN+U single point, 62 runs (spin-polarised): from 21 s (96 atoms, 3 k-points) to 2.0 min (120 atoms, 2×2×2 k-mesh) on 16 vCPUs (AMD EPYC), summing to 45 min.", "PBEsol+U single point, 4 runs (24 atoms, spin-polarised): from 11 s (36 k-points) to 12 s (24 k-points, light settings) on 4 vCPUs (AMD EPYC), summing to 45 s.", "PBEsol+U single point (24 atoms, 144 k-points, spin-polarised): 11 s on 16 vCPUs (AMD EPYC).", "PBEsol+U search for the lowest filling of the orbitals, 2 runs (24 atoms, 12 k-points, spin-polarised, light settings): 6 to 41 s each on 4 vCPUs (AMD EPYC).", "PBEsol+U relaxation (24 atoms, 36 k-points, spin-polarised, 7 steps): 16 s on 16 vCPUs (AMD EPYC).", "PBEsol+U single point with band energies, 3 runs (24 atoms, 144 k-points, spin-polarised): from 13 s (bands at 17 k-points) to 23 s (bands at 95 k-points) on 16 vCPUs (AMD EPYC), summing to 55 s.", "PBEsol+U DFPT permittivity and Born charges with their ground state (24 atoms, 36 k-points, spin-polarised): 98 s on 16 vCPUs (AMD EPYC).", "phono3py and FourPhonon, phonon Boltzmann transport with three-phonon scattering and randomly sampled four-phonon processes, after a fit of force constants to given forces (12 atoms, 630 three-phonon q-points): 3.5 min on 16 vCPUs (AMD EPYC).", "Together these used 14 vCPU-hours."]}}